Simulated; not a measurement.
{"series": "A free film of α-PbO₂-type (Pbcn) SnO2 with (001) faces, at its crystal's own lattice, bare", "what_changes": "the thickness", "about": "These values are gathered from the members' own records, and the series may have further members that aren't given here. A pair of members is compared in the methods that have both. The methods disagree on it if two put it in opposite orders, each by more than any stated margin, and it's otherwise too close to tell if one is within that margin. Signs are counted likewise. A percentage is null where the mean size is within the margin. Agreement between methods doesn't show that they're right.", "quantities": [{"quantity": "the mean surface energy of its two faces, in J/m²", "methods_and_checks": ["Single points, in VASP unless another code is named, on r²SCAN+rVV10 structures that the learned potential PET-MAD searched, at 0 K with static nuclei. One-shot HSE06 is HSE06's energy and levels on r²SCAN+rVV10's orbitals, without self-consistency. r²SCAN+rVV10's bare surface energies, as means over Wulff shapes, against 17 measured on oxides, nearly all by calorimetry on powders: 28% off on average (our mark is 25%), and 7 are too large in size; the changes between them are 79% off (mark 50%), and 37 of 49 go the right way. This missed our marks. The measurements disagree too: monoclinic ZrO2 has 3.45 J/m² by its heat of solution (Radha et al., 2009), and 1.93 by that of adsorbing water (Drazin and Castro, 2015). r²SCAN+rVV10's shifts of the outer atoms, against 18 from diffraction on TiO2, Al2O3, MgO and ZnO: 64% off on average (our mark is 40%), and 12 are too large in size; 16 of 18 have the right sign. This missed our marks. A search with twice the effort, from another seed, found a lower form, by over 0.02 J/m², in 0 of 40 bare films that keep their phase. The largest gain was 0.00 J/m², or 0% of their mean surface energy. The records give the forms so found, but a film with no such start may have missed as much."], "members": [{"member": "2 layers", "note": "It has left its phase, as it was cut."}, {"member": "3 layers", "r²SCAN+rVV10": 1.932, "r²SCAN": 1.713, "PBEsol": 1.555, "LDA": 1.806, "one-shot HSE06": 1.614, "HSE06": 1.598, "PBEsol in Quantum ESPRESSO": 1.562}, {"member": "4 layers", "note": "A film that we count as having left this phase is 0.11 J/m² lower in r²SCAN+rVV10. Any faces with which it leaves its phase are passed over, so its faces needn't be those that it has at other thicknesses.", "r²SCAN+rVV10": 1.932, "r²SCAN": 1.709, "PBEsol": 1.547, "LDA": 1.802, "one-shot HSE06": 1.608}, {"member": "5 layers", "r²SCAN+rVV10": 1.899, "r²SCAN": 1.667, "PBEsol": 1.517, "LDA": 1.776, "one-shot HSE06": 1.563}, {"member": "6 layers", "r²SCAN+rVV10": 1.893, "r²SCAN": 1.66, "PBEsol": 1.51, "LDA": 1.768, "one-shot HSE06": 1.555}, {"member": "7 layers", "r²SCAN+rVV10": 1.897, "r²SCAN": 1.663, "PBEsol": 1.512, "LDA": 1.771, "one-shot HSE06": 1.558}, {"member": "10 layers", "r²SCAN+rVV10": 1.895, "r²SCAN": 1.661, "PBEsol": 1.51, "LDA": 1.771, "one-shot HSE06": 1.555}], "agreement": {"margin": 0.02, "all methods": {"on_each_member's_sign": {"agree": 6, "disagree": 0}, "on_each_pair's_order": {"agree": 8, "disagree": 0, "too_close_to_tell": 7}}, "r²SCAN against r²SCAN+rVV10": {"on_each_member's_sign": {"agree": 6, "disagree": 0}, "on_each_pair's_order": {"agree": 8, "disagree": 0, "too_close_to_tell": 7}, "mean_difference": -0.229, "mean_absolute_difference_as_percent_of_the_mean_size": 12.0, "mean_absolute_difference_in_changes_between_members_as_percent_of_their_mean_size": 35.4}, "PBEsol against r²SCAN+rVV10": {"on_each_member's_sign": {"agree": 6, "disagree": 0}, "on_each_pair's_order": {"agree": 8, "disagree": 0, "too_close_to_tell": 7}, "mean_difference": -0.383, "mean_absolute_difference_as_percent_of_the_mean_size": 20.1, "mean_absolute_difference_in_changes_between_members_as_percent_of_their_mean_size": 16.6}, "LDA against r²SCAN+rVV10": {"on_each_member's_sign": {"agree": 6, "disagree": 0}, "on_each_pair's_order": {"agree": 8, "disagree": 0, "too_close_to_tell": 7}, "mean_difference": -0.126, "mean_absolute_difference_as_percent_of_the_mean_size": 6.6, "mean_absolute_difference_in_changes_between_members_as_percent_of_their_mean_size": 13.6}, "one-shot HSE06 against r²SCAN+rVV10": {"on_each_member's_sign": {"agree": 6, "disagree": 0}, "on_each_pair's_order": {"agree": 8, "disagree": 0, "too_close_to_tell": 7}, "mean_difference": -0.332, "mean_absolute_difference_as_percent_of_the_mean_size": 17.4, "mean_absolute_difference_in_changes_between_members_as_percent_of_their_mean_size": 51.0}}}, {"quantity": "the film's energy over the compound's usual crystal, in meV per cation", "methods_and_checks": ["Single points, in VASP unless another code is named, on r²SCAN+rVV10 structures that the learned potential PET-MAD searched, at 0 K with static nuclei. One-shot HSE06 is HSE06's energy and levels on r²SCAN+rVV10's orbitals, without self-consistency. r²SCAN+rVV10's bare surface energies, as means over Wulff shapes, against 17 measured on oxides, nearly all by calorimetry on powders: 28% off on average (our mark is 25%), and 7 are too large in size; the changes between them are 79% off (mark 50%), and 37 of 49 go the right way. This missed our marks. The measurements disagree too: monoclinic ZrO2 has 3.45 J/m² by its heat of solution (Radha et al., 2009), and 1.93 by that of adsorbing water (Drazin and Castro, 2015). r²SCAN+rVV10's shifts of the outer atoms, against 18 from diffraction on TiO2, Al2O3, MgO and ZnO: 64% off on average (our mark is 40%), and 12 are too large in size; 16 of 18 have the right sign. This missed our marks. A search with twice the effort, from another seed, found a lower form, by over 0.02 J/m², in 0 of 40 bare films that keep their phase. The largest gain was 0.00 J/m², or 0% of their mean surface energy. The records give the forms so found, but a film with no such start may have missed as much."], "members": [{"member": "2 layers", "note": "It has left its phase, as it was cut.", "r²SCAN+rVV10": 1525.3, "r²SCAN": 1361.4, "PBEsol": 1219.3, "LDA": 1421.3, "one-shot HSE06": 1283.2, "HSE06": 1270.2}, {"member": "3 layers", "r²SCAN+rVV10": 1129.3, "r²SCAN": 1015.3, "PBEsol": 918.4, "LDA": 1053.8, "one-shot HSE06": 968.9, "HSE06": 959.0}, {"member": "4 layers", "note": "A film that we count as having left this phase is 0.11 J/m² lower in r²SCAN+rVV10. Any faces with which it leaves its phase are passed over, so its faces needn't be those that it has at other thicknesses.", "r²SCAN+rVV10": 857.4, "r²SCAN": 772.3, "PBEsol": 696.0, "LDA": 798.1, "one-shot HSE06": 739.0}, {"member": "5 layers", "r²SCAN+rVV10": 683.1, "r²SCAN": 613.8, "PBEsol": 555.1, "LDA": 636.9, "one-shot HSE06": 587.6}, {"member": "6 layers", "r²SCAN+rVV10": 574.4, "r²SCAN": 518.0, "PBEsol": 467.6, "LDA": 534.6, "one-shot HSE06": 497.4}, {"member": "7 layers", "r²SCAN+rVV10": 499.1, "r²SCAN": 451.8, "PBEsol": 407.5, "LDA": 464.3, "one-shot HSE06": 435.7}, {"member": "10 layers", "r²SCAN+rVV10": 361.5, "r²SCAN": 330.9, "PBEsol": 297.5, "LDA": 336.0, "one-shot HSE06": 322.2}], "agreement": {"margin": 3.0, "all methods": {"on_each_member's_sign": {"agree": 7, "disagree": 0}, "on_each_pair's_order": {"agree": 21, "disagree": 0}}, "r²SCAN against r²SCAN+rVV10": {"on_each_member's_sign": {"agree": 7, "disagree": 0}, "on_each_pair's_order": {"agree": 21, "disagree": 0}, "mean_difference": -80.9, "mean_absolute_difference_as_percent_of_the_mean_size": 10.1, "mean_absolute_difference_in_changes_between_members_as_percent_of_their_mean_size": 11.2}, "PBEsol against r²SCAN+rVV10": {"on_each_member's_sign": {"agree": 7, "disagree": 0}, "on_each_pair's_order": {"agree": 21, "disagree": 0}, "mean_difference": -153.0, "mean_absolute_difference_as_percent_of_the_mean_size": 19.0, "mean_absolute_difference_in_changes_between_members_as_percent_of_their_mean_size": 20.2}, "LDA against r²SCAN+rVV10": {"on_each_member's_sign": {"agree": 7, "disagree": 0}, "on_each_pair's_order": {"agree": 21, "disagree": 0}, "mean_difference": -55.0, "mean_absolute_difference_as_percent_of_the_mean_size": 6.8, "mean_absolute_difference_in_changes_between_members_as_percent_of_their_mean_size": 6.7}, "one-shot HSE06 against r²SCAN+rVV10": {"on_each_member's_sign": {"agree": 7, "disagree": 0}, "on_each_pair's_order": {"agree": 21, "disagree": 0}, "mean_difference": -114.0, "mean_absolute_difference_as_percent_of_the_mean_size": 14.1, "mean_absolute_difference_in_changes_between_members_as_percent_of_their_mean_size": 16.8}, "HSE06 against r²SCAN+rVV10": {"on_each_member's_sign": {"agree": 2, "disagree": 0}, "on_each_pair's_order": {"agree": 1, "disagree": 0}, "mean_difference": -213.0, "mean_absolute_difference_as_percent_of_the_mean_size": 16.0, "mean_absolute_difference_in_changes_between_members_as_percent_of_their_mean_size": 21.4}}}, {"quantity": "the film's gap, in eV", "methods_and_checks": ["Single points, in VASP unless another code is named, on r²SCAN+rVV10 structures that the learned potential PET-MAD searched, at 0 K with static nuclei. One-shot HSE06 is HSE06's energy and levels on r²SCAN+rVV10's orbitals, without self-consistency. The crystals' ionisation energies in HSE06, one-shot or self-consistent, against 9 from photoemission on oxides and GaN: 7% off on average (our mark is 10%), and 3 are too large in size; the changes between them are 71% off (mark 50%), and 24 of 27 go the right way. This missed our marks. A search with twice the effort, from another seed, found a lower form, by over 0.02 J/m², in 0 of 40 bare films that keep their phase. The largest gain was 0.00 J/m², or 0% of their mean surface energy. The records give the forms so found, but a film with no such start may have missed as much. One-shot gaps are wider than self-consistent ones by 10% in TiO2, 32% in CeO2, and within 5% of them in our other compounds that had both."], "members": [{"member": "2 layers", "note": "It has left its phase, as it was cut.", "r²SCAN+rVV10": 1.48, "one-shot HSE06": 2.49, "HSE06": 2.5}, {"member": "3 layers", "r²SCAN+rVV10": 1.18, "one-shot HSE06": 2.19, "HSE06": 2.18}, {"member": "4 layers", "note": "A film that we count as having left this phase is 0.11 J/m² lower in r²SCAN+rVV10. Any faces with which it leaves its phase are passed over, so its faces needn't be those that it has at other thicknesses.", "r²SCAN+rVV10": 1.14, "one-shot HSE06": 2.17}, {"member": "5 layers", "r²SCAN+rVV10": 1.22, "one-shot HSE06": 2.25}, {"member": "6 layers", "r²SCAN+rVV10": 1.24, "one-shot HSE06": 2.28}, {"member": "7 layers", "r²SCAN+rVV10": 1.24, "one-shot HSE06": 2.29}, {"member": "10 layers", "r²SCAN+rVV10": 1.27, "one-shot HSE06": 2.31}], "agreement": {"margin": 0.05, "all methods": {"on_each_member's_sign": {"agree": 7, "disagree": 0}, "on_each_pair's_order": {"agree": 13, "disagree": 0, "too_close_to_tell": 8}}, "one-shot HSE06 against r²SCAN+rVV10": {"on_each_member's_sign": {"agree": 7, "disagree": 0}, "on_each_pair's_order": {"agree": 13, "disagree": 0, "too_close_to_tell": 8}, "mean_difference": 1.03, "mean_absolute_difference_as_percent_of_the_mean_size": 82.2, "mean_absolute_difference_in_changes_between_members_as_percent_of_their_mean_size": 15.6}, "HSE06 against r²SCAN+rVV10": {"on_each_member's_sign": {"agree": 2, "disagree": 0}, "on_each_pair's_order": {"agree": 1, "disagree": 0}, "mean_difference": 1.01, "mean_absolute_difference_as_percent_of_the_mean_size": 75.9, "mean_absolute_difference_in_changes_between_members_as_percent_of_their_mean_size": 6.7}}}, {"quantity": "the crystal's ionisation energy through the film's faces, as their mean, in eV", "methods_and_checks": ["Single points, in VASP unless another code is named, on r²SCAN+rVV10 structures that the learned potential PET-MAD searched, at 0 K with static nuclei. One-shot HSE06 is HSE06's energy and levels on r²SCAN+rVV10's orbitals, without self-consistency. The crystals' ionisation energies in HSE06, one-shot or self-consistent, against 9 from photoemission on oxides and GaN: 7% off on average (our mark is 10%), and 3 are too large in size; the changes between them are 71% off (mark 50%), and 24 of 27 go the right way. This missed our marks. A search with twice the effort, from another seed, found a lower form, by over 0.02 J/m², in 0 of 40 bare films that keep their phase. The largest gain was 0.00 J/m², or 0% of their mean surface energy. The records give the forms so found, but a film with no such start may have missed as much. One-shot gaps are wider than self-consistent ones by 10% in TiO2, 32% in CeO2, and within 5% of them in our other compounds that had both."], "members": [{"member": "2 layers", "note": "It has left its phase, as it was cut."}, {"member": "3 layers", "r²SCAN+rVV10": 8.42, "one-shot HSE06": 9.27, "HSE06": 9.24}, {"member": "4 layers", "note": "A film that we count as having left this phase is 0.11 J/m² lower in r²SCAN+rVV10. Any faces with which it leaves its phase are passed over, so its faces needn't be those that it has at other thicknesses.", "r²SCAN+rVV10": 8.47, "one-shot HSE06": 9.32}, {"member": "5 layers", "r²SCAN+rVV10": 8.24, "one-shot HSE06": 9.09}, {"member": "6 layers", "r²SCAN+rVV10": 8.28, "one-shot HSE06": 9.13}, {"member": "7 layers", "r²SCAN+rVV10": 8.28, "one-shot HSE06": 9.13}, {"member": "10 layers", "r²SCAN+rVV10": 8.27, "one-shot HSE06": 9.13}], "agreement": {"margin": 0.05, "all methods": {"on_each_member's_sign": {"agree": 6, "disagree": 0}, "on_each_pair's_order": {"agree": 8, "disagree": 0, "too_close_to_tell": 7}}, "one-shot HSE06 against r²SCAN+rVV10": {"on_each_member's_sign": {"agree": 6, "disagree": 0}, "on_each_pair's_order": {"agree": 8, "disagree": 0, "too_close_to_tell": 7}, "mean_difference": 0.852, "mean_absolute_difference_as_percent_of_the_mean_size": 10.2, "mean_absolute_difference_in_changes_between_members_as_percent_of_their_mean_size": 3.1}}}, {"quantity": "the mean surface stress, in N/m", "methods_and_checks": ["Single points, in VASP unless another code is named, on r²SCAN+rVV10 structures that the learned potential PET-MAD searched, at 0 K with static nuclei. One-shot HSE06 is HSE06's energy and levels on r²SCAN+rVV10's orbitals, without self-consistency. It hasn't been checked against measurements. A search with twice the effort, from another seed, found a lower form, by over 0.02 J/m², in 0 of 40 bare films that keep their phase. The largest gain was 0.00 J/m², or 0% of their mean surface energy. The records give the forms so found, but a film with no such start may have missed as much."], "members": [{"member": "2 layers", "note": "It has left its phase, as it was cut."}, {"member": "3 layers", "r²SCAN+rVV10": 2.58}, {"member": "4 layers", "note": "A film that we count as having left this phase is 0.11 J/m² lower in r²SCAN+rVV10. Any faces with which it leaves its phase are passed over, so its faces needn't be those that it has at other thicknesses.", "r²SCAN+rVV10": 2.75}, {"member": "5 layers", "r²SCAN+rVV10": 2.88}, {"member": "6 layers", "r²SCAN+rVV10": 2.72}, {"member": "7 layers", "r²SCAN+rVV10": 2.9}, {"member": "10 layers", "r²SCAN+rVV10": 2.87}]}]}